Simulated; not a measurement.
{"formula": "In2Bi", "space_group": "Fmmm", "property": "Bader charges", "method": {"name": "r²SCAN+rVV10, with Bader's analysis of the density", "program": "our DFT code", "known_error": "In our tests on over 100 crystals, our DFT code's and VASP's mean charges of an element differed by 0.01 e in the median, and by about 0.3 e at most, in perchlorates, where our DFT code's match a calculation with all the electrons."}, "notes": ["A Bader charge is not an oxidation state: in a salt it's usually smaller, and in an alloy it also counts how the atoms share the space.", "Our own script averages the atoms' charges, and gives any maximum of the density on a bond between two like atoms of a non-metal or metalloid to those atoms.", "Electrons between the atoms, as in an electride, count as an atom's unless the density has a maximum there.", "The values leave out spin–orbit coupling."], "caution": "The crystal's structure or ground state is in some doubt; see the notes after the results.", "values": {"mean_charges_e": {"In": 0.1, "Bi": -0.21}, "mean_basin_volumes_Å3": {"In": 26.0, "Bi": 31.8}}, "structure": {"cell": {"a": 4.856, "b": 5.095, "c": 13.56}, "sites": [["In", "8i", 0, 0, 0.3292], ["Bi", "4a", 0, 0, 0]], "relaxed_in": "r²SCAN+rVV10", "starting_structure": "a calculated one from the Alexandria database"}, "ground_state": {"method": "r²SCAN+rVV10", "program": "our DFT code", "energy_above_hull_meV_per_atom": 75, "magnetic_order": "none"}, "notes_on_the_results": {"notes": ["The remaining notes are on the crystal's structure and ground state.", "The crystal's relaxation moved far from the starting structure.", "Another structure of this formula, one from the Materials Project in space group P6_3/mmc, lies 27 meV per atom below the crystal."]}, "run_times": {"this_property": ["Our DFT code, r²SCAN+rVV10 single point with Bader charges (3 atoms, 2,560 k-points): 37 s on 4 vCPUs (Intel Xeon)."]}}